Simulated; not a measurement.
{"formula": "CsAg3Se2", "space_group": "C2/m", "property": "Bader charges", "method": {"name": "r²SCAN+rVV10, with Bader's analysis of the density", "program": "our DFT code", "known_error": "In our tests on over 100 crystals, our DFT code's and VASP's mean charges of an element differed by 0.01 e in the median, and by about 0.3 e at most, in perchlorates, where our DFT code's match a calculation with all the electrons."}, "notes": ["A Bader charge is not an oxidation state: in a salt it's usually smaller, and in an alloy it also counts how the atoms share the space.", "Our own script averages the atoms' charges, and gives any maximum of the density on a bond between two like atoms of a non-metal or metalloid to those atoms.", "The remaining notes are on the crystal's structure and ground state.", "r²SCAN+rVV10 puts Cu's and Ag's filled d levels too high, so such a compound's gap is typically 0.6 to 1.1 eV too narrow, and can close."], "structure": {"cell": {"a": 16.583, "b": 4.377, "c": 9.137, "beta": 112.23}, "sites": [["Cs", "4i", 0.138, 0, 0.0459], ["Ag", "4i", 0.0573, 0, 0.4051], ["Ag", "4i", 0.3112, 0, 0.5573], ["Ag", "4i", 0.4128, 0, 0.3638], ["Se", "4i", 0.1948, 0, 0.6879], ["Se", "4i", 0.4767, 0, 0.776]], "relaxed_in": "r²SCAN+rVV10", "starting_structure": "a measured one from the Crystallography Open Database"}, "values": {"mean_charges_e": {"Cs": 0.78, "Ag": 0.24, "Se": -0.74}, "mean_basin_volumes_Å3": {"Cs": 36.8, "Ag": 19.4, "Se": 29.2}}, "ground_state": {"method": "r²SCAN+rVV10", "program": "our DFT code", "energy_above_hull_meV_per_atom": 0, "magnetic_order": "none"}, "run_times": {"this_property": ["Our DFT code, r²SCAN+rVV10 single point with Bader charges (12 atoms, 144 k-points): 14 s on 16 vCPUs (AMD EPYC)."]}}